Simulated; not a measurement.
{"formula": "ZrOsP", "space_group": "P-62m", "property": "Mössbauer parameters", "of": {"nucleus": "189Os"}, "method": {"name": "r²SCAN", "program": "dft", "known_error": "These runs use's own PAW data, which differ from the ground state's."}, "notes": ["The parameters are for atoms at rest. Velocities are for the γ ray of 36.2 keV. The coupling is eQVzz, for the ground level's tabulated quadrupole moment Q of +860 mb (Stone, IAEA, INDC(NDS)-0833, 2021).", "The isomer shift is against a source of ¹⁸⁹Ir, from the density at the nucleus by a straight line that is fitted to the measured shifts of 5 sites. So few sites, none of them in an alloy, make the known error itself unsure, and three of them are complex ions, which we calculated in salts of our own choice. We haven't compared this nucleus's calculated couplings with measured ones.", "Spin–orbit coupling is left out, which can move the gradients at and beside Os. In our tests it moved some heavy elements' by next to nothing, and Bi's in Bi₂Se₃ by over half.", "The remaining notes are on the crystal's structure and ground state.", "A real form can lie above another if it is made at high pressure or temperature. DFT can also misrank two forms, as r²SCAN puts rutile above anatase, and hcp Co above bcc."], "caution": "Some of these results are doubtful; see the notes after them.", "structure": {"cell": {"a": 6.423, "c": 3.864}, "sites": [["Zr", "3f", 0.4168, 0, 0], ["Os", "3g", 0.7535, 0, 0.5], ["P", "1a", 0, 0, 0], ["P", "2d", "1/3", "2/3", 0.5]], "relaxed_in": "r²SCAN", "starting_structure": "a calculated one from the Materials Project"}, "values": {"sites": {"Os": {"isomer_shift_mm_per_s": 0.49, "quadrupole_coupling_mm_per_s": -0.8, "Vzz_1e21_V_per_m2": -1.12, "asymmetry": 0.29, "Vzz_axis": "at right angles to c"}}}, "ground_state": {"method": "r²SCAN", "program": "dft", "energy_above_hull_meV_per_atom": 26, "magnetic_order": "none"}, "notes_on_the_results": {"notes": ["At Os, a coarser mesh of k-points changes the quadrupole coupling by 0.07 mm/s.", "By Löwdin's projections in the DFT code, Os's d orbitals hold 7.19 electrons, and dxy + dx²−y² − (dxz + dyz)/2 − dz² is +0.03, with z along the axis of Vzz. These counts move charge from anions to cations, so they compare only between sites with like neighbours, and to about 0.03 electron. A positive imbalance makes Vzz more positive, but uneven p orbitals, which aren't counted, often outweigh it.", "The remaining notes are on the crystal's structure and ground state.", "Another structure of this formula, one from the Materials Project in space group Pnma, lies 15 meV per atom below the crystal."]}, "run_times": {"this_property": ["r²SCAN single point with electric field gradients (9 atoms, 3,549 k-points): 87 s on 4 vCPUs (Intel Xeon).", "r²SCAN single point with electric field gradients on a coarser k-mesh as a check (9 atoms, 1,700 k-points): 22 s on 4 vCPUs (Intel Xeon).", "r²SCAN single point (9 atoms, 832 k-points): 32 s on 4 vCPUs (AMD EPYC).", "Together these used 9.4 vCPU-minutes."]}}